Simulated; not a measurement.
{"material": "amorphous Si₈₁Y₁₉ oxynitride with 77% N", "family": "silicate glasses and oxynitrides", "design": {"base": "Si", "second": "Y", "second_percent": 19, "third": null, "third_percent": 0, "fourth": null, "fourth_percent": 0, "nitrogen": 77}, "nominal_atomic_percent": {"N": 44.59, "O": 13.32, "Si": 34.1, "Y": 8.0}, "method": "The learned potential PET-MAD-S 1.6 cooled 6 melts of about 101 atoms (starting temperature 3700 to 4200 K) at 81 to 92 K/ps, with its pressure corrected to DFT's, to 45% of their starting temperature, and then to 300 K in a few ps. r²SCAN+rVV10 then relaxed each glass's atoms and volume at 0 K. Springs kept the hot anions from pairing. So fast a quench leaves more disorder than a real glass has, and the composition may really crystallise or unmix. VASP then calculated the cells in r²SCAN+rVV10 at one k-point, without spin. A cell counts as relaxed if no force is over 0.15 eV/Å. A learned potential proposes how the ions follow a strain or a field, and directions in which it slides are pinned. That can leave one cell's modulus a fifth too high. The moduli are Voigt's averages, an upper bound. Neighbours are counted within 1.32 times the cation's usual distance to its three nearest anions, and their means are over the cations. The mean bond length averages each kind of bond's median. The formation energy is from the elements' crystals and molecules, whose runs had their own cutoff and k-meshes, with no correction. The electrons' responses are plain r²SCAN's. The spectrum is VASP's, of independent electrons on a 2×2×2 mesh, with the empty bands raised by HSE06's shift. Tauc's line is fitted where α is 30,000 to 200,000 per cm, and no gap is given where it ends well below the cells' lowest transitions. The index is at 633 nm, from ε∞ in a finite field, with that spectrum's dispersion.", "check_against_measurements": {"summary": "Against measurements on dense films and bulk glasses of oxides and oxynitrides, this method's mean error, and its root-mean-square error in a change, were: density 1% low and 5% (45 cases); Young's modulus 18% low and 21% (29 cases); index 1% high and 3% (34 cases); dielectric constant κ 3% low and 37% (76 cases); Tauc gap 13% low and 23% (31 cases, and 1 with no value). Over amorphous materials of all sorts, they were 1% high and 2% for 50 bond lengths, and 1% high and 13% for 53 coordination numbers. No formation energy or thermal conductivity was compared.", "properties": {"density": {"bar": "met", "least_change_taken_as_resolved": "12%"}, "Young's modulus": {"bar": "missed, with an error in a change of 21% (23% among films), against a bar of 11% and 64% for predicting no change", "least_change_taken_as_resolved": "26%"}, "refractive index": {"bar": "missed, with an error in a change of 4.1% among films, against a bar of 3.5% and 19% for predicting no change", "least_change_taken_as_resolved": "7%"}, "dielectric constant κ": {"bar": "missed, with an error in a change of 37% (45% among films), against a bar of 15% and 90% for predicting no change", "least_change_taken_as_resolved": "45%"}, "Tauc gap": {"bar": "missed, with an error in a change of 23%, against a bar of 9% and 39% for predicting no change", "least_change_taken_as_resolved": "26%"}, "mean bond length": {"bar": "missed, with an error in a change of 2.7% among films, against a bar of 2% and 22% for predicting no change", "least_change_taken_as_resolved": "4%"}, "mean coordination number": {"bar": "missed, with an error in a change of 13% (15% among films), against a bar of 10% and 69% for predicting no change", "least_change_taken_as_resolved": "17%"}}}, "density_g_per_cm3": {"mean": 3.504, "standard_error": 0.026, "cells": 6}, "youngs_modulus_gpa": {"mean": 181.836, "standard_error": 5.583, "cells": 6}, "refractive_index": {"mean": 2.035, "standard_error": 0.007, "cells": 3}, "static_dielectric_constant": {"mean": 11.346, "standard_error": 0.5, "cells": 3}, "tauc_gap_ev": {"mean": 4.207, "standard_error": 0.097, "cells": 3}, "mean_coordination": {"mean": 4.455, "standard_error": 0.037, "cells": 6}, "mean_bond_length_angstrom": {"mean": 1.91, "standard_error": 0.005, "cells": 6}, "formation_energy_ev_per_atom": {"mean": -1.633, "standard_error": 0.015, "cells": 6}, "reuss_lower_bound_on_youngs_modulus_gpa": 173.282, "neighbours": {"N": {"Si": {"number": 2.567, "median_distance_angstrom": 1.734}, "Y": {"number": 0.819, "median_distance_angstrom": 2.46}}, "O": {"Si": {"number": 1.716, "median_distance_angstrom": 1.661}, "Y": {"number": 1.025, "median_distance_angstrom": 2.332}}, "Si": {"N": {"number": 3.348, "median_distance_angstrom": 1.734}, "O": {"number": 0.671, "median_distance_angstrom": 1.661}}, "Y": {"N": {"number": 4.604, "median_distance_angstrom": 2.46}, "O": {"number": 1.729, "median_distance_angstrom": 2.332}}}, "spectrum": {"note": "Near and below the gap it includes the defect states that so fast a quench leaves.", "photon_energy_ev": [3.2, 3.7, 4.2, 4.7, 5.2, 5.7, 6.2, 6.7, 7.2], "epsilon_2": [0.058, 0.026, 0.068, 0.256, 0.587, 1.153, 1.785, 2.397, 2.948]}, "notes_on_the_results": {"remarks": ["Cell 1 gave no response to a field. Its gap in r²SCAN is under 0.25 eV, which is too narrow for a finite field.", "HSE06's highest filled and lowest empty levels at Γ, which may be a defect's, lie 0.01, 3.65, 4.09, 3.87 eV apart in the cells. It puts the six levels on each side of the gap 0.87 eV further apart, on average, than r²SCAN does.", "Tauc's line is fitted to the cells' mean r²SCAN spectrum of independent electrons, raised by that much, where α is 30,000 to 200,000 cm⁻¹. α first reaches 10,000 cm⁻¹ at 4.40 eV and 100,000 cm⁻¹ at 5.50 eV, in the mean spectrum without one cell whose r²SCAN gap is under 1 eV and under half of the widest cell's.", "The cells' own indices are 2.037, 2.045, 2.023, and those cells' mean density is 3.535 g/cm³."]}, "run_times": ["melt and quench on the learned potential PET-MAD-S 1.6 (with VASP's single points, to correct its pressure), 6 runs (100 to 102 atoms): 5,877 to 6,964 s each on 4 vCPUs (AMD EPYC).", "r²SCAN+rVV10 relaxation in VASP, 6 runs (100 to 102 atoms): 246 to 10,590 s each on 16 vCPUs (AMD EPYC).", "r²SCAN response to a field in VASP, with no result: 817 s on 16 vCPUs (AMD EPYC).", "r²SCAN+rVV10 elastic constants in VASP, 6 runs (100 to 102 atoms): 525 to 10,661 s each on 16 vCPUs (AMD EPYC, Intel Xeon).", "HSE06 levels in VASP, 4 runs (100 to 102 atoms): 175 to 1,946 s each on 16 vCPUs (AMD EPYC).", "r²SCAN optical spectrum in VASP, 4 runs (100 to 102 atoms): 396 to 1,347 s each on 16 vCPUs (AMD EPYC).", "r²SCAN response to a field in VASP, 3 runs (100 to 102 atoms): 668 to 1,153 s each on 16 vCPUs (AMD EPYC, Intel Xeon).", "r²SCAN+rVV10 force constants in VASP, 3 runs (100 to 102 atoms): 470 to 1,058 s each on 16 vCPUs (AMD EPYC)."]}